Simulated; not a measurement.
{"material": "amorphous Sc₀.₉B₀.₁O₁.₅ on 4H-SiC", "family": "amorphous insulators on GaN and silicon carbide", "design": {"channel": "4H-SiC", "host": "Sc", "guest": "B", "share": 0.1, "nitrogen": 0}, "what": "one periodic stack of amorphous Sc₀.₉B₀.₁O₁.₅ and 4H-SiC(0001), with two interfaces", "formula": "Sc36B4C120H24O72Si120", "method": "Quenched from the melt with the learned potential PET-MAD, and partly relaxed in r²SCAN with the channel's inner planes held. The barriers use this stack's line-up, HSE06 edges for the channel, and dielectric-dependent PBE0 edges for the vibrating glass. The channel is two mirrored halves, whose backs are capped with hydrogen and face each other across a gap.", "check_against_measurements": {"summary": "Barriers for holes were compared with 18 photoemission values from three groups, mostly of simple oxides on GaN. A change of insulator within one group's values was 0.63 eV off, against 1.03 eV for predicting no change, but among the metal oxides alone it was hardly better than predicting no change. Barriers for electrons failed the same check (1.6 eV off, no better than no change), and oxynitrides, the interface's own dipole and the other properties are unchecked.", "properties": {"barrier for holes": {"bar": "missed, with an error in a change of 0.63 eV, where 0.5 was allowed and predicting no change gives 1.03", "least_change_taken_as_resolved": "0.65 eV"}}, "failed": {"barrier for electrons": "an error in a change of 1.63 eV, against a bar of 0.50 and 1.60 for predicting no change"}}, "known_limit": "Against 12 measured cases on GaN and SiC, ten of this method's conduction edges were within about 0.8 eV, as often high as low. MgO's was about 3 eV too low, and that of an oxide of Al and Ti 1.5 eV too high. So a change in the barrier for electrons between insulators was no better than predicting none.", "caveats": ["By our own rule, a cell is partly crystallised if its cations' strongest Bragg peak is over half a perfect crystal's. Glassy ones have 0.15 to 0.4 of it, and some lie between.", "The hybrid's gaps of these glasses can miss those of real films by about 2 eV either way. Silica's is 9.9 eV against a measured 8.9 (Afanas'ev and Stesmans, 2000), and MgO's barriers on GaN are 2.3 eV for holes and 0.1 for electrons, against a measured 1.2 and 2.8 (Supardan and colleagues, 2019)."], "quench_ps": 13.8, "partly_crystallised": false, "strongest_bragg_peak_of_the_cations": 0.446, "barriers_ev": {"electrons": 0.516, "holes": 2.396}, "r2scan_gap_at_one_k_point_ev": 2.846, "largest_force_left_ev_angstrom": 0.062, "structure_from_learned_potential": {"lattice_angstrom": [[9.228, 5.328, 0.0], [-9.228, 5.328, 0.0], [0.0, 0.0, 43.759]], "sites_fractional": [["Si", 0.0033, 0.5041, 0.6274], ["Si", 0.1658, 0.8359, 0.6279], ["Si", 0.0013, 0.0019, 0.6278], ["Si", 0.1659, 0.3367, 0.6263], ["Si", 0.332, 0.6681, 0.6267], ["Si", 0.3354, 0.1753, 0.6273], ["Si", 0.5008, 0.5049, 0.626], ["Si", 0.6695, 0.8364, 0.6261], ["Si", 0.4997, 0.006, 0.6264], ["Si", 0.6697, 0.3369, 0.6262], ["Si", 0.8348, 0.6713, 0.6263], ["Si", 0.8335, 0.1691, 0.6254], ["C", 0.1676, 0.6701, 0.6125], ["C", 0.3327, 0.0048, 0.6131], ["C", 0.1668, 0.1691, 0.6127], ["C", 0.3336, 0.5032, 0.6118], ["C", 0.5006, 0.8369, 0.613], ["C", 0.5029, 0.3382, 0.6121], ["C", 0.6677, 0.6699, 0.6117], ["C", 0.8353, 0.0025, 0.6121], ["C", 0.6667, 0.169, 0.6115], ["C", 0.8361, 0.5038, 0.6127], ["C", 0.0012, 0.8367, 0.6121], ["C", 0.9998, 0.3366, 0.6118], ["Si", 0.1665, 0.6671, 0.5692], ["Si", 0.3328, 0.0009, 0.5694], ["Si", 0.1665, 0.1667, 0.5693], ["Si", 0.3333, 0.5006, 0.5688], ["Si", 0.5, 0.8339, 0.5692], ["Si", 0.5004, 0.334, 0.5689], ["Si", 0.6668, 0.6672, 0.5687], ["Si", 0.8339, 0.0002, 0.5689], ["Si", 0.6664, 0.1669, 0.5686], ["Si", 0.834, 0.5007, 0.5691], ["Si", 0.0004, 0.8341, 0.5691], ["Si", 0.0, 0.3341, 0.5688], ["C", 0.1667, 0.5, 0.5545], ["C", 0.3333, 0.8333, 0.5545], ["C", 0.1667, 1.0, 0.5545], ["C", 0.3333, 0.3333, 0.5545], ["C", 0.5, 0.6667, 0.5545], ["C", 0.5, 0.1667, 0.5545], ["C", 0.6667, 0.5, 0.5545], ["C", 0.8333, 0.8333, 0.5545], ["C", 0.6667, 1.0, 0.5545], ["C", 0.8333, 0.3333, 0.5545], ["C", 0.0, 0.6667, 0.5545], ["C", 0.0, 0.1667, 0.5545], ["Si", 0.1667, 0.5, 0.5112], ["Si", 0.3333, 0.8333, 0.5112], ["Si", 0.1667, 1.0, 0.5112], ["Si", 0.3333, 0.3333, 0.5112], ["Si", 0.5, 0.6667, 0.5112], ["Si", 0.5, 0.1667, 0.5112], ["Si", 0.6667, 0.5, 0.5112], ["Si", 0.8333, 0.8333, 0.5112], ["Si", 0.6667, 1.0, 0.5112], ["Si", 0.8333, 0.3333, 0.5112], ["Si", 0.0, 0.6667, 0.5112], ["Si", 0.0, 0.1667, 0.5112], ["C", 0.1667, 0.6667, 0.4968], ["C", 0.3333, 0.0, 0.4968], ["C", 0.1667, 0.1667, 0.4968], ["C", 0.3333, 0.5, 0.4968], ["C", 0.5, 0.8333, 0.4968], ["C", 0.5, 0.3333, 0.4968], ["C", 0.6667, 0.6667, 0.4968], ["C", 0.8333, 0.0, 0.4968], ["C", 0.6667, 0.1667, 0.4968], ["C", 0.8333, 0.5, 0.4968], ["C", 0.0, 0.8333, 0.4968], ["C", 0.0, 0.3333, 0.4968], ["Si", 0.1667, 0.6667, 0.4536], ["Si", 0.3333, 0.0, 0.4536], ["Si", 0.1667, 0.1667, 0.4536], ["Si", 0.3333, 0.5, 0.4536], ["Si", 0.5, 0.8333, 0.4536], ["Si", 0.5, 0.3333, 0.4536], ["Si", 0.6667, 0.6667, 0.4536], ["Si", 0.8333, 0.0, 0.4536], ["Si", 0.6667, 0.1667, 0.4536], ["Si", 0.8333, 0.5, 0.4536], ["Si", 0.0, 0.8333, 0.4536], ["Si", 0.0, 0.3333, 0.4536], ["C", 1.0, 0.5, 0.4394], ["C", 0.1667, 0.8333, 0.4394], ["C", 0.0, 0.0, 0.4394], ["C", 0.1667, 0.3333, 0.4394], ["C", 0.3333, 0.6667, 0.4394], ["C", 0.3333, 0.1667, 0.4394], ["C", 0.5, 0.5, 0.4394], ["C", 0.6667, 0.8333, 0.4394], ["C", 0.5, 1.0, 0.4394], ["C", 0.6667, 0.3333, 0.4394], ["C", 0.8333, 0.6667, 0.4394], ["C", 0.8333, 0.1667, 0.4394], ["Si", 1.0, 0.5, 0.3961], ["Si", 0.1667, 0.8333, 0.3961], ["Si", 0.0, 0.0, 0.3961], ["Si", 0.1667, 0.3333, 0.3961], ["Si", 0.3333, 0.6667, 0.3961], ["Si", 0.3333, 0.1667, 0.3961], ["Si", 0.5, 0.5, 0.3961], ["Si", 0.6667, 0.8333, 0.3961], ["Si", 0.5, 1.0, 0.3961], ["Si", 0.6667, 0.3333, 0.3961], ["Si", 0.8333, 0.6667, 0.3961], ["Si", 0.8333, 0.1667, 0.3961], ["C", 0.1667, 0.6667, 0.3817], ["C", 0.3333, 0.0, 0.3817], ["C", 0.1667, 0.1667, 0.3817], ["C", 0.3333, 0.5, 0.3817], ["C", 0.5, 0.8333, 0.3817], ["C", 0.5, 0.3333, 0.3817], ["C", 0.6667, 0.6667, 0.3817], ["C", 0.8333, 0.0, 0.3817], ["C", 0.6667, 0.1667, 0.3817], ["C", 0.8333, 0.5, 0.3817], ["C", 0.0, 0.8333, 0.3817], ["C", 0.0, 0.3333, 0.3817], ["H", 0.1667, 0.6667, 0.3572], ["H", 0.3333, 0.0, 0.3572], ["H", 0.1667, 0.1667, 0.3572], ["H", 0.3333, 0.5, 0.3572], ["H", 0.5, 0.8333, 0.3572], ["H", 0.5, 0.3333, 0.3572], ["H", 0.6667, 0.6667, 0.3572], ["H", 0.8333, 0.0, 0.3572], ["H", 0.6667, 0.1667, 0.3572], ["H", 0.8333, 0.5, 0.3572], ["H", 0.0, 0.8333, 0.3572], ["H", 0.0, 0.3333, 0.3572], ["Si", 0.0011, 0.5018, 0.9987], ["Si", 0.1691, 0.83, 0.0012], ["Si", 0.0009, 0.9976, 0.9996], ["Si", 0.1704, 0.3349, 0.9981], ["Si", 0.3384, 0.6645, 0.0014], ["Si", 0.3344, 0.1632, 0.9985], ["Si", 0.4998, 0.497, 0.0002], ["Si", 0.6688, 0.8365, 0.9995], ["Si", 0.5, 0.9962, 0.9985], ["Si", 0.67, 0.3352, 0.999], ["Si", 0.8305, 0.6658, 0.0002], ["Si", 0.8396, 0.1693, 0.9997], ["C", 0.1696, 0.6645, 0.0146], ["C", 0.3359, 0.9992, 0.0139], ["C", 0.1683, 0.1659, 0.013], ["C", 0.3347, 0.4972, 0.0147], ["C", 0.5025, 0.8344, 0.0146], ["C", 0.5006, 0.3304, 0.0138], ["C", 0.6649, 0.6671, 0.014], ["C", 0.8365, 0.001, 0.0142], ["C", 0.668, 0.1654, 0.0124], ["C", 0.8342, 0.5007, 0.0143], ["C", 0.001, 0.8317, 0.014], ["C", 0.0038, 0.3357, 0.0135], ["Si", 0.1668, 0.6659, 0.0576], ["Si", 0.3342, 0.0003, 0.0573], ["Si", 0.167, 0.1667, 0.0568], ["Si", 0.3332, 0.499, 0.0576], ["Si", 0.5006, 0.8339, 0.0576], ["Si", 0.4999, 0.3326, 0.0572], ["Si", 0.6661, 0.6667, 0.0574], ["Si", 0.834, 0.0003, 0.0574], ["Si", 0.6667, 0.1663, 0.0567], ["Si", 0.8334, 0.5, 0.0573], ["Si", 0.0, 0.8331, 0.0575], ["Si", 0.0008, 0.3339, 0.057], ["C", 0.1667, 0.5, 0.0718], ["C", 0.3333, 0.8333, 0.0718], ["C", 0.1667, 1.0, 0.0718], ["C", 0.3333, 0.3333, 0.0718], ["C", 0.5, 0.6667, 0.0718], ["C", 0.5, 0.1667, 0.0718], ["C", 0.6667, 0.5, 0.0718], ["C", 0.8333, 0.8333, 0.0718], ["C", 0.6667, 1.0, 0.0718], ["C", 0.8333, 0.3333, 0.0718], ["C", 0.0, 0.6667, 0.0718], ["C", 0.0, 0.1667, 0.0718], ["Si", 0.1667, 0.5, 0.1151], ["Si", 0.3333, 0.8333, 0.1151], ["Si", 0.1667, 1.0, 0.1151], ["Si", 0.3333, 0.3333, 0.1151], ["Si", 0.5, 0.6667, 0.1151], ["Si", 0.5, 0.1667, 0.1151], ["Si", 0.6667, 0.5, 0.1151], ["Si", 0.8333, 0.8333, 0.1151], ["Si", 0.6667, 1.0, 0.1151], ["Si", 0.8333, 0.3333, 0.1151], ["Si", 0.0, 0.6667, 0.1151], ["Si", 0.0, 0.1667, 0.1151], ["C", 0.1667, 0.6667, 0.1295], ["C", 0.3333, 0.0, 0.1295], ["C", 0.1667, 0.1667, 0.1295], ["C", 0.3333, 0.5, 0.1295], ["C", 0.5, 0.8333, 0.1295], ["C", 0.5, 0.3333, 0.1295], ["C", 0.6667, 0.6667, 0.1295], ["C", 0.8333, 0.0, 0.1295], ["C", 0.6667, 0.1667, 0.1295], ["C", 0.8333, 0.5, 0.1295], ["C", 0.0, 0.8333, 0.1295], ["C", 0.0, 0.3333, 0.1295], ["Si", 0.1667, 0.6667, 0.1726], ["Si", 0.3333, 0.0, 0.1726], ["Si", 0.1667, 0.1667, 0.1726], ["Si", 0.3333, 0.5, 0.1726], ["Si", 0.5, 0.8333, 0.1726], ["Si", 0.5, 0.3333, 0.1726], ["Si", 0.6667, 0.6667, 0.1726], ["Si", 0.8333, 0.0, 0.1726], ["Si", 0.6667, 0.1667, 0.1726], ["Si", 0.8333, 0.5, 0.1726], ["Si", 0.0, 0.8333, 0.1726], ["Si", 0.0, 0.3333, 0.1726], ["C", 1.0, 0.5, 0.1869], ["C", 0.1667, 0.8333, 0.1869], ["C", 0.0, 0.0, 0.1869], ["C", 0.1667, 0.3333, 0.1869], ["C", 0.3333, 0.6667, 0.1869], ["C", 0.3333, 0.1667, 0.1869], ["C", 0.5, 0.5, 0.1869], ["C", 0.6667, 0.8333, 0.1869], ["C", 0.5, 1.0, 0.1869], ["C", 0.6667, 0.3333, 0.1869], ["C", 0.8333, 0.6667, 0.1869], ["C", 0.8333, 0.1667, 0.1869], ["Si", 1.0, 0.5, 0.2302], ["Si", 0.1667, 0.8333, 0.2302], ["Si", 0.0, 0.0, 0.2302], ["Si", 0.1667, 0.3333, 0.2302], ["Si", 0.3333, 0.6667, 0.2302], ["Si", 0.3333, 0.1667, 0.2302], ["Si", 0.5, 0.5, 0.2302], ["Si", 0.6667, 0.8333, 0.2302], ["Si", 0.5, 1.0, 0.2302], ["Si", 0.6667, 0.3333, 0.2302], ["Si", 0.8333, 0.6667, 0.2302], ["Si", 0.8333, 0.1667, 0.2302], ["C", 0.1667, 0.6667, 0.2446], ["C", 0.3333, 0.0, 0.2446], ["C", 0.1667, 0.1667, 0.2446], ["C", 0.3333, 0.5, 0.2446], ["C", 0.5, 0.8333, 0.2446], ["C", 0.5, 0.3333, 0.2446], ["C", 0.6667, 0.6667, 0.2446], ["C", 0.8333, 0.0, 0.2446], ["C", 0.6667, 0.1667, 0.2446], ["C", 0.8333, 0.5, 0.2446], ["C", 0.0, 0.8333, 0.2446], ["C", 0.0, 0.3333, 0.2446], ["H", 0.1667, 0.6667, 0.269], ["H", 0.3333, 0.0, 0.269], ["H", 0.1667, 0.1667, 0.269], ["H", 0.3333, 0.5, 0.269], ["H", 0.5, 0.8333, 0.269], ["H", 0.5, 0.3333, 0.269], ["H", 0.6667, 0.6667, 0.269], ["H", 0.8333, 0.0, 0.269], ["H", 0.6667, 0.1667, 0.269], ["H", 0.8333, 0.5, 0.269], ["H", 0.0, 0.8333, 0.269], ["H", 0.0, 0.3333, 0.269], ["O", 0.1751, 0.3382, 0.9606], ["O", 0.1004, 0.1771, 0.7854], ["Sc", 0.8374, 0.1, 0.8693], ["B", 0.9668, 0.6016, 0.7377], ["O", 0.4984, 0.5614, 0.8343], ["O", 0.9164, 0.8759, 0.7977], ["Sc", 0.6849, 0.4482, 0.7486], ["Sc", 0.5017, 0.1811, 0.6903], ["Sc", 0.8645, 0.5426, 0.9344], ["Sc", 0.292, 0.55, 0.8172], ["Sc", 0.1845, 0.2293, 0.8705], ["O", 0.1029, 0.4941, 0.7911], ["Sc", 0.7008, 0.1448, 0.7488], ["O", 0.5203, 0.4419, 0.7216], ["O", 0.8566, 0.2851, 0.8443], ["O", 0.6769, 0.8533, 0.9622], ["O", 0.6727, 0.3469, 0.9615], ["O", 0.1476, 0.1116, 0.9084], ["O", 0.9997, 0.9916, 0.9615], ["O", 0.6774, 0.4455, 0.9073], ["O", 0.701, 0.1564, 0.8964], ["Sc", 0.4987, 0.3316, 0.9365], ["O", 0.0944, 0.7266, 0.7258], ["O", 0.8817, 0.5598, 0.8288], ["B", 0.2366, 0.2562, 0.7967], ["Sc", 0.8601, 0.3779, 0.8041], ["Sc", 0.1092, 0.9829, 0.8158], ["O", 0.2128, 0.405, 0.8492], ["O", 0.017, 0.0862, 0.8442], ["O", 0.2574, 0.8916, 0.9047], ["O", 0.6754, 0.3281, 0.6637], ["O", 0.3305, 0.6734, 0.6645], ["O", 0.4907, 0.4849, 0.9625], ["Sc", 0.4408, 0.5387, 0.7508], ["Sc", 0.0949, 0.7371, 0.8817], ["Sc", 0.8546, 0.3371, 0.6914], ["O", 0.5008, 0.5116, 0.6635], ["O", 0.1015, 0.9619, 0.7348], ["O", 0.8328, 0.8468, 0.7136], ["Sc", 0.5259, 0.3921, 0.8124], ["Sc", 0.6644, 0.6454, 0.6939], ["B", 0.2087, 0.0997, 0.7277], ["O", 0.5393, 0.7017, 0.7202], ["O", 0.6704, 0.8364, 0.6641], ["O", 0.2958, 0.203, 0.818], ["O", 0.5905, 0.363, 0.8512], ["O", 0.823, 0.9947, 0.9111], ["O", 0.8318, 0.6787, 0.6636], ["Sc", 0.281, 0.9151, 0.7476], ["Sc", 0.7472, 0.3445, 0.8748], ["O", 0.4969, 0.0132, 0.6645], ["O", 0.1911, 0.2152, 0.7239], ["Sc", 0.6549, 0.7505, 0.8144], ["O", 0.1702, 0.343, 0.6631], ["O", 0.6553, 0.9914, 0.7159], ["O", 0.2638, 0.6207, 0.9075], ["O", 0.8325, 0.1694, 0.6628], ["Sc", 0.3152, 0.7958, 0.937], ["Sc", 0.8796, 0.0555, 0.8027], ["O", 0.9798, 0.4768, 0.7272], ["Sc", 0.8496, 0.0298, 0.6943], ["O", 0.9946, 0.5121, 0.9619], ["O", 0.0287, 0.7984, 0.8434], ["O", 0.2485, 0.4819, 0.7247], ["Sc", 0.8396, 0.7867, 0.7571], ["Sc", 0.5804, 0.5308, 0.8762], ["Sc", 0.0683, 0.3336, 0.7507], ["O", 0.818, 0.6683, 0.9629], ["O", 0.0091, 0.5025, 0.6652], ["O", 0.676, 0.2797, 0.7213], ["Sc", 0.1457, 0.9588, 0.9327], ["Sc", 0.1144, 0.4751, 0.8778], ["O", 0.8363, 0.6146, 0.7223], ["O", 0.4958, 0.9786, 0.96], ["O", 0.8654, 0.2201, 0.7798], ["O", 0.0322, 0.269, 0.8936], ["Sc", 0.7844, 0.8003, 0.9299], ["O", 0.6474, 0.5943, 0.776], ["O", 0.3369, 0.1547, 0.9606], ["O", 0.3513, 0.201, 0.665], ["O", 0.3924, 0.3905, 0.9018], ["O", 0.3547, 0.7997, 0.7216], ["O", 0.3533, 0.6642, 0.9642], ["O", 0.4451, 0.6873, 0.7855], ["O", 0.7665, 0.6889, 0.8486], ["Sc", 0.1812, 0.6157, 0.7015], ["O", 0.5924, 0.674, 0.9093], ["O", 0.3291, 0.3941, 0.7862], ["O", 0.9648, 0.7702, 0.9127], ["O", 0.7281, 0.9014, 0.7723], ["Sc", 0.3891, 0.5482, 0.9291], ["O", 0.9539, 0.5185, 0.8924], ["Sc", 0.0899, 0.6765, 0.8062], ["Sc", 0.0016, 0.8221, 0.6937], ["Sc", 0.0266, 0.1735, 0.9338], ["O", 0.1793, 0.8292, 0.9637], ["O", 0.1546, 0.8299, 0.665], ["Sc", 0.5303, 0.8429, 0.7536], ["O", 0.7262, 0.9492, 0.835], ["O", 0.8512, 0.1706, 0.9618], ["O", 0.9129, 0.2122, 0.7203], ["O", 0.9949, 0.995, 0.6654], ["O", 0.927, 0.5937, 0.7694], ["O", 0.197, 0.8795, 0.7907], ["O", 0.4995, 0.006, 0.7635], ["B", 0.8826, 0.6809, 0.8399], ["Sc", 0.6874, 0.0452, 0.9346], ["O", 0.1856, 0.648, 0.8447], ["Sc", 0.5025, 0.8421, 0.6878], ["Sc", 0.3172, 0.3636, 0.6918], ["O", 0.658, 0.3332, 0.7869], ["O", 0.3457, 0.1097, 0.7246]]}, "structure_after_r2scan": {"lattice_angstrom": [[9.228, 5.328, 0.0], [-9.228, 5.328, 0.0], [0.0, 0.0, 43.759]], "sites_fractional": [["Si", 0.0012, 0.5022, 0.6272], ["Si", 0.1638, 0.8341, 0.6277], ["Si", 0.9995, 0.0001, 0.6277], ["Si", 0.164, 0.3351, 0.6261], ["Si", 0.3295, 0.666, 0.6266], ["Si", 0.3336, 0.1736, 0.627], ["Si", 0.4987, 0.503, 0.6259], ["Si", 0.6673, 0.8347, 0.6262], ["Si", 0.4979, 0.0042, 0.6263], ["Si", 0.6677, 0.3351, 0.626], ["Si", 0.8326, 0.6692, 0.6262], ["Si", 0.8319, 0.1674, 0.6253], ["C", 0.1657, 0.6686, 0.6124], ["C", 0.331, 0.0032, 0.6132], ["C", 0.1652, 0.1677, 0.6128], ["C", 0.3318, 0.5017, 0.6118], ["C", 0.4987, 0.8353, 0.6132], ["C", 0.5013, 0.3368, 0.6121], ["C", 0.6657, 0.6684, 0.6118], ["C", 0.8336, 0.001, 0.6123], ["C", 0.6652, 0.1675, 0.6116], ["C", 0.8342, 0.5023, 0.6127], ["C", 0.9993, 0.835, 0.6121], ["C", 0.9983, 0.3351, 0.6119], ["Si", 0.1661, 0.6667, 0.5691], ["Si", 0.3325, 0.0005, 0.5693], ["Si", 0.1662, 0.1663, 0.5692], ["Si", 0.3329, 0.5003, 0.5688], ["Si", 0.4997, 0.8336, 0.5692], ["Si", 0.5002, 0.3338, 0.5689], ["Si", 0.6665, 0.6669, 0.5687], ["Si", 0.8336, 0.9999, 0.5689], ["Si", 0.6662, 0.1666, 0.5686], ["Si", 0.8337, 0.5004, 0.5691], ["Si", 0.0, 0.8338, 0.5691], ["Si", 0.9998, 0.3338, 0.5688], ["C", 0.1667, 0.5, 0.5545], ["C", 0.3333, 0.8333, 0.5545], ["C", 0.1667, 1.0, 0.5545], ["C", 0.3333, 0.3333, 0.5545], ["C", 0.5, 0.6667, 0.5545], ["C", 0.5, 0.1667, 0.5545], ["C", 0.6667, 0.5, 0.5545], ["C", 0.8333, 0.8333, 0.5545], ["C", 0.6667, 1.0, 0.5545], ["C", 0.8333, 0.3333, 0.5545], ["C", 0.0, 0.6667, 0.5545], ["C", 0.0, 0.1667, 0.5545], ["Si", 0.1667, 0.5, 0.5112], ["Si", 0.3333, 0.8333, 0.5112], ["Si", 0.1667, 1.0, 0.5112], ["Si", 0.3333, 0.3333, 0.5112], ["Si", 0.5, 0.6667, 0.5112], ["Si", 0.5, 0.1667, 0.5112], ["Si", 0.6667, 0.5, 0.5112], ["Si", 0.8333, 0.8333, 0.5112], ["Si", 0.6667, 1.0, 0.5112], ["Si", 0.8333, 0.3333, 0.5112], ["Si", 0.0, 0.6667, 0.5112], ["Si", 0.0, 0.1667, 0.5112], ["C", 0.1667, 0.6667, 0.4968], ["C", 0.3333, 0.0, 0.4968], ["C", 0.1667, 0.1667, 0.4968], ["C", 0.3333, 0.5, 0.4968], ["C", 0.5, 0.8333, 0.4968], ["C", 0.5, 0.3333, 0.4968], ["C", 0.6667, 0.6667, 0.4968], ["C", 0.8333, 0.0, 0.4968], ["C", 0.6667, 0.1667, 0.4968], ["C", 0.8333, 0.5, 0.4968], ["C", 0.0, 0.8333, 0.4968], ["C", 0.0, 0.3333, 0.4968], ["Si", 0.1667, 0.6667, 0.4536], ["Si", 0.3333, 0.0, 0.4536], ["Si", 0.1667, 0.1667, 0.4536], ["Si", 0.3333, 0.5, 0.4536], ["Si", 0.5, 0.8333, 0.4536], ["Si", 0.5, 0.3333, 0.4536], ["Si", 0.6667, 0.6667, 0.4536], ["Si", 0.8333, 0.0, 0.4536], ["Si", 0.6667, 0.1667, 0.4536], ["Si", 0.8333, 0.5, 0.4536], ["Si", 0.0, 0.8333, 0.4536], ["Si", 0.0, 0.3333, 0.4536], ["C", 1.0, 0.5, 0.4394], ["C", 0.1667, 0.8333, 0.4394], ["C", 0.0, 0.0, 0.4394], ["C", 0.1667, 0.3333, 0.4394], ["C", 0.3333, 0.6667, 0.4394], ["C", 0.3333, 0.1667, 0.4394], ["C", 0.5, 0.5, 0.4394], ["C", 0.6667, 0.8333, 0.4394], ["C", 0.5, 1.0, 0.4394], ["C", 0.6667, 0.3333, 0.4394], ["C", 0.8333, 0.6667, 0.4394], ["C", 0.8333, 0.1667, 0.4394], ["Si", 1.0, 0.5, 0.3961], ["Si", 0.1667, 0.8333, 0.3961], ["Si", 0.0, 0.0, 0.3961], ["Si", 0.1667, 0.3333, 0.3961], ["Si", 0.3333, 0.6667, 0.3961], ["Si", 0.3333, 0.1667, 0.3961], ["Si", 0.5, 0.5, 0.3961], ["Si", 0.6667, 0.8333, 0.3961], ["Si", 0.5, 1.0, 0.3961], ["Si", 0.6667, 0.3333, 0.3961], ["Si", 0.8333, 0.6667, 0.3961], ["Si", 0.8333, 0.1667, 0.3961], ["C", 0.1667, 0.6667, 0.3817], ["C", 0.3333, 0.0, 0.3817], ["C", 0.1667, 0.1667, 0.3817], ["C", 0.3333, 0.5, 0.3817], ["C", 0.5, 0.8333, 0.3817], ["C", 0.5, 0.3333, 0.3817], ["C", 0.6667, 0.6667, 0.3817], ["C", 0.8333, 0.0, 0.3817], ["C", 0.6667, 0.1667, 0.3817], ["C", 0.8333, 0.5, 0.3817], ["C", 0.0, 0.8333, 0.3817], ["C", 0.0, 0.3333, 0.3817], ["H", 0.1667, 0.6667, 0.3572], ["H", 0.3333, 0.0, 0.3572], ["H", 0.1667, 0.1667, 0.3572], ["H", 0.3333, 0.5, 0.3572], ["H", 0.5, 0.8333, 0.3572], ["H", 0.5, 0.3333, 0.3572], ["H", 0.6667, 0.6667, 0.3572], ["H", 0.8333, 0.0, 0.3572], ["H", 0.6667, 0.1667, 0.3572], ["H", 0.8333, 0.5, 0.3572], ["H", 0.0, 0.8333, 0.3572], ["H", 0.0, 0.3333, 0.3572], ["Si", 0.9997, 0.5001, 0.9989], ["Si", 0.1675, 0.828, 0.0014], ["Si", 0.9995, 0.9957, 0.9998], ["Si", 0.1686, 0.3329, 0.9983], ["Si", 0.3368, 0.6624, 0.0016], ["Si", 0.3327, 0.161, 0.9987], ["Si", 0.4985, 0.4953, 0.0004], ["Si", 0.6671, 0.8341, 0.9997], ["Si", 0.498, 0.9935, 0.9986], ["Si", 0.6685, 0.3333, 0.9992], ["Si", 0.8292, 0.6639, 0.0003], ["Si", 0.8382, 0.1671, 0.9998], ["C", 0.1683, 0.6628, 0.0146], ["C", 0.3344, 0.9972, 0.014], ["C", 0.1669, 0.1642, 0.013], ["C", 0.3333, 0.4954, 0.0147], ["C", 0.5011, 0.8322, 0.0146], ["C", 0.4995, 0.3289, 0.0138], ["C", 0.664, 0.6654, 0.014], ["C", 0.8351, 0.9991, 0.0142], ["C", 0.6669, 0.1636, 0.0123], ["C", 0.8329, 0.499, 0.0143], ["C", 0.9996, 0.8298, 0.014], ["C", 0.0023, 0.334, 0.0134], ["Si", 0.1666, 0.6656, 0.0576], ["Si", 0.334, 0.9998, 0.0573], ["Si", 0.1667, 0.1664, 0.0568], ["Si", 0.3329, 0.4987, 0.0576], ["Si", 0.5004, 0.8335, 0.0576], ["Si", 0.4997, 0.3323, 0.0572], ["Si", 0.6658, 0.6664, 0.0574], ["Si", 0.8338, 0.9999, 0.0574], ["Si", 0.6664, 0.1659, 0.0567], ["Si", 0.8331, 0.4997, 0.0573], ["Si", 0.9998, 0.8327, 0.0574], ["Si", 0.0006, 0.3336, 0.057], ["C", 0.1667, 0.5, 0.0718], ["C", 0.3333, 0.8333, 0.0718], ["C", 0.1667, 1.0, 0.0718], ["C", 0.3333, 0.3333, 0.0718], ["C", 0.5, 0.6667, 0.0718], ["C", 0.5, 0.1667, 0.0718], ["C", 0.6667, 0.5, 0.0718], ["C", 0.8333, 0.8333, 0.0718], ["C", 0.6667, 1.0, 0.0718], ["C", 0.8333, 0.3333, 0.0718], ["C", 0.0, 0.6667, 0.0718], ["C", 0.0, 0.1667, 0.0718], ["Si", 0.1667, 0.5, 0.1151], ["Si", 0.3333, 0.8333, 0.1151], ["Si", 0.1667, 1.0, 0.1151], ["Si", 0.3333, 0.3333, 0.1151], ["Si", 0.5, 0.6667, 0.1151], ["Si", 0.5, 0.1667, 0.1151], ["Si", 0.6667, 0.5, 0.1151], ["Si", 0.8333, 0.8333, 0.1151], ["Si", 0.6667, 1.0, 0.1151], ["Si", 0.8333, 0.3333, 0.1151], ["Si", 0.0, 0.6667, 0.1151], ["Si", 0.0, 0.1667, 0.1151], ["C", 0.1667, 0.6667, 0.1295], ["C", 0.3333, 0.0, 0.1295], ["C", 0.1667, 0.1667, 0.1295], ["C", 0.3333, 0.5, 0.1295], ["C", 0.5, 0.8333, 0.1295], ["C", 0.5, 0.3333, 0.1295], ["C", 0.6667, 0.6667, 0.1295], ["C", 0.8333, 0.0, 0.1295], ["C", 0.6667, 0.1667, 0.1295], ["C", 0.8333, 0.5, 0.1295], ["C", 0.0, 0.8333, 0.1295], ["C", 0.0, 0.3333, 0.1295], ["Si", 0.1667, 0.6667, 0.1726], ["Si", 0.3333, 0.0, 0.1726], ["Si", 0.1667, 0.1667, 0.1726], ["Si", 0.3333, 0.5, 0.1726], ["Si", 0.5, 0.8333, 0.1726], ["Si", 0.5, 0.3333, 0.1726], ["Si", 0.6667, 0.6667, 0.1726], ["Si", 0.8333, 0.0, 0.1726], ["Si", 0.6667, 0.1667, 0.1726], ["Si", 0.8333, 0.5, 0.1726], ["Si", 0.0, 0.8333, 0.1726], ["Si", 0.0, 0.3333, 0.1726], ["C", 1.0, 0.5, 0.1869], ["C", 0.1667, 0.8333, 0.1869], ["C", 0.0, 0.0, 0.1869], ["C", 0.1667, 0.3333, 0.1869], ["C", 0.3333, 0.6667, 0.1869], ["C", 0.3333, 0.1667, 0.1869], ["C", 0.5, 0.5, 0.1869], ["C", 0.6667, 0.8333, 0.1869], ["C", 0.5, 1.0, 0.1869], ["C", 0.6667, 0.3333, 0.1869], ["C", 0.8333, 0.6667, 0.1869], ["C", 0.8333, 0.1667, 0.1869], ["Si", 1.0, 0.5, 0.2302], ["Si", 0.1667, 0.8333, 0.2302], ["Si", 0.0, 0.0, 0.2302], ["Si", 0.1667, 0.3333, 0.2302], ["Si", 0.3333, 0.6667, 0.2302], ["Si", 0.3333, 0.1667, 0.2302], ["Si", 0.5, 0.5, 0.2302], ["Si", 0.6667, 0.8333, 0.2302], ["Si", 0.5, 1.0, 0.2302], ["Si", 0.6667, 0.3333, 0.2302], ["Si", 0.8333, 0.6667, 0.2302], ["Si", 0.8333, 0.1667, 0.2302], ["C", 0.1667, 0.6667, 0.2446], ["C", 0.3333, 0.0, 0.2446], ["C", 0.1667, 0.1667, 0.2446], ["C", 0.3333, 0.5, 0.2446], ["C", 0.5, 0.8333, 0.2446], ["C", 0.5, 0.3333, 0.2446], ["C", 0.6667, 0.6667, 0.2446], ["C", 0.8333, 0.0, 0.2446], ["C", 0.6667, 0.1667, 0.2446], ["C", 0.8333, 0.5, 0.2446], ["C", 0.0, 0.8333, 0.2446], ["C", 0.0, 0.3333, 0.2446], ["H", 0.1667, 0.6667, 0.269], ["H", 0.3333, 0.0, 0.269], ["H", 0.1667, 0.1667, 0.269], ["H", 0.3333, 0.5, 0.269], ["H", 0.5, 0.8333, 0.269], ["H", 0.5, 0.3333, 0.269], ["H", 0.6667, 0.6667, 0.269], ["H", 0.8333, 0.0, 0.269], ["H", 0.6667, 0.1667, 0.269], ["H", 0.8333, 0.5, 0.269], ["H", 0.0, 0.8333, 0.269], ["H", 0.0, 0.3333, 0.269], ["O", 0.1728, 0.3343, 0.9607], ["O", 0.0933, 0.1681, 0.7856], ["Sc", 0.8314, 0.0901, 0.8696], ["B", 0.9612, 0.5961, 0.7374], ["O", 0.4933, 0.5499, 0.8339], ["O", 0.9088, 0.8666, 0.7981], ["Sc", 0.6799, 0.4423, 0.7484], ["Sc", 0.4968, 0.1764, 0.6899], ["Sc", 0.858, 0.5343, 0.9351], ["Sc", 0.2856, 0.5425, 0.8172], ["Sc", 0.1784, 0.222, 0.8706], ["O", 0.0965, 0.4846, 0.7911], ["Sc", 0.6945, 0.1378, 0.7484], ["O", 0.5155, 0.4361, 0.7216], ["O", 0.8489, 0.2753, 0.8446], ["O", 0.674, 0.8493, 0.9622], ["O", 0.6705, 0.3446, 0.9616], ["O", 0.1444, 0.1063, 0.9086], ["O", 0.9976, 0.9883, 0.9616], ["O", 0.6716, 0.4388, 0.9072], ["O", 0.6968, 0.1488, 0.8971], ["Sc", 0.4944, 0.3264, 0.9369], ["O", 0.089, 0.7204, 0.7253], ["O", 0.878, 0.5514, 0.829], ["B", 0.2297, 0.248, 0.7966], ["Sc", 0.852, 0.3677, 0.8045], ["Sc", 0.1023, 0.9742, 0.8157], ["O", 0.2096, 0.3989, 0.8494], ["O", 0.0098, 0.0787, 0.8444], ["O", 0.2507, 0.8835, 0.9049], ["O", 0.6713, 0.3249, 0.6637], ["O", 0.3262, 0.6694, 0.6645], ["O", 0.4881, 0.481, 0.9626], ["Sc", 0.4362, 0.5319, 0.7507], ["Sc", 0.0879, 0.729, 0.8821], ["Sc", 0.8491, 0.3331, 0.6909], ["O", 0.4963, 0.5083, 0.6635], ["O", 0.0932, 0.955, 0.7353], ["O", 0.827, 0.8406, 0.7134], ["Sc", 0.5179, 0.38, 0.8127], ["Sc", 0.6592, 0.6399, 0.6934], ["B", 0.2005, 0.092, 0.7274], ["O", 0.5337, 0.695, 0.7202], ["O", 0.6671, 0.8336, 0.6643], ["O", 0.2889, 0.1951, 0.8181], ["O", 0.5831, 0.352, 0.8514], ["O", 0.8203, 0.9886, 0.9113], ["O", 0.8279, 0.6751, 0.6636], ["Sc", 0.2752, 0.9082, 0.7472], ["Sc", 0.7398, 0.3347, 0.8754], ["O", 0.4947, 0.0103, 0.6646], ["O", 0.1835, 0.2077, 0.7234], ["Sc", 0.65, 0.7401, 0.8139], ["O", 0.1666, 0.3405, 0.6631], ["O", 0.6504, 0.9841, 0.7162], ["O", 0.2578, 0.6136, 0.9077], ["O", 0.8292, 0.1663, 0.6629], ["Sc", 0.3098, 0.7896, 0.9374], ["Sc", 0.8726, 0.0473, 0.8027], ["O", 0.9746, 0.4702, 0.7274], ["Sc", 0.8456, 0.0245, 0.6939], ["O", 0.9929, 0.5102, 0.9621], ["O", 0.023, 0.7903, 0.8434], ["O", 0.2432, 0.4764, 0.725], ["Sc", 0.8363, 0.782, 0.7568], ["Sc", 0.5733, 0.5218, 0.8764], ["Sc", 0.0615, 0.3288, 0.7504], ["O", 0.815, 0.6638, 0.9629], ["O", 0.0046, 0.499, 0.6652], ["O", 0.6695, 0.2731, 0.7212], ["Sc", 0.141, 0.9529, 0.9329], ["Sc", 0.1092, 0.4684, 0.8779], ["O", 0.8318, 0.6073, 0.7222], ["O", 0.4927, 0.9741, 0.96], ["O", 0.8581, 0.2122, 0.7798], ["O", 0.0274, 0.2618, 0.8936], ["Sc", 0.7798, 0.7936, 0.9301], ["O", 0.6443, 0.5897, 0.7755], ["O", 0.3345, 0.1517, 0.9608], ["O", 0.3483, 0.1983, 0.6649], ["O", 0.3869, 0.3836, 0.9023], ["O", 0.3497, 0.7932, 0.7216], ["O", 0.3498, 0.66, 0.9643], ["O", 0.4414, 0.6794, 0.7856], ["O", 0.7607, 0.6781, 0.8487], ["Sc", 0.1762, 0.6091, 0.7011], ["O", 0.5871, 0.6661, 0.9095], ["O", 0.322, 0.3851, 0.7858], ["O", 0.9597, 0.7638, 0.9128], ["O", 0.7236, 0.8936, 0.7722], ["Sc", 0.3831, 0.5411, 0.9297], ["O", 0.9472, 0.5098, 0.8926], ["Sc", 0.0836, 0.6682, 0.8059], ["Sc", 0.9975, 0.8168, 0.6928], ["Sc", 0.0241, 0.1694, 0.9343], ["O", 0.1764, 0.8253, 0.9639], ["O", 0.1519, 0.8274, 0.6649], ["Sc", 0.5253, 0.8356, 0.7534], ["O", 0.7207, 0.9393, 0.8349], ["O", 0.8492, 0.1666, 0.9618], ["O", 0.9063, 0.2064, 0.7203], ["O", 0.9914, 0.9907, 0.6655], ["O", 0.9236, 0.5893, 0.7693], ["O", 0.19, 0.8716, 0.7904], ["O", 0.4926, 0.9989, 0.7631], ["B", 0.8774, 0.6718, 0.84], ["Sc", 0.6849, 0.0378, 0.9354], ["O", 0.1787, 0.6383, 0.8444], ["Sc", 0.4979, 0.8377, 0.6876], ["Sc", 0.312, 0.3572, 0.6912], ["O", 0.6531, 0.3271, 0.7869], ["O", 0.3375, 0.1018, 0.7241]]}, "definitions": "The barrier for holes is the channel's valence edge less the insulator's, and that for electrons is the insulator's conduction edge less the channel's. By our own rule, the glass's valence edge passes over one filled level for every 20 anions, which in oxides usually puts it 0.2 to 0.7 eV under the highest, and with nitrogen can put it further. Its conduction edge passes over up to as many empty levels that are spread over fewer than ten atoms.", "run_times": ["r²SCAN and HSE06 on the channel's crystal (8 atoms): 8 s on 16 vCPUs (Intel Xeon).", "melt, quench and vibrations of the glass with PET-MAD, 6 runs (105 atoms): 1,580 to 1,895 s each on 4 vCPUs (AMD EPYC).", "r²SCAN relaxation of the glass in the DFT code, 6 runs (105 atoms): 182 to 604 s each on 16 vCPUs (AMD EPYC, Intel Xeon).", "levels of the glass in the DFT code, once with HSE06 and twice with dielectric-dependent PBE0, 6 runs (105 atoms): 257 to 541 s each on 16 vCPUs (AMD EPYC, Intel Xeon).", "melt and quench of the insulator on the channel with PET-MAD, 10 runs (280 atoms): 697 to 3,211 s each on 16 vCPUs (AMD EPYC, Intel Xeon).", "r²SCAN relaxation of the stack in the DFT code, 10 runs (376 atoms): 186 to 417 s each on 16 vCPUs (Intel Xeon)."]}